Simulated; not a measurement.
{"material": "amorphous SiO₂/largely crystalline HfO₂ with an oxide layer of 50% Li and 50% Sr", "family": "dipole layers between amorphous silica and largely crystalline hafnia", "design": {"dopant": "Sr", "codopant": "Li", "share": 50}, "added_cations_1e14_per_cm2": {"Li": 3.63, "Sr": 3.63}, "method": "Learned potentials made this structure. NEP89 quenched the two films, and PET-MAD relaxed them, and then, with every mass set to 25 u, melted the middle of the stack at 5000 K, held it at 3200 K for 4.5 ps, cooled it to 1400 K in 9 ps and then to 100 K, and relaxed it. r²SCAN at 500 eV (PAW, Γ point, dipole correction) then relaxed it for up to 12 steps, towards 0.12 eV/Å. Atoms tagged 0 stayed where the potentials put them, and those tagged 2 moved as one body. The undoped stacks' and crystalline oxides' values were calculated beforehand in the DFT code, with the same PAW files. A threshold shift is the vacuum step of a blank, which is the same stack with a layer of HfO₂, less this stack's.", "check_against_measurements": "This method missed its check: for six elements, differences between mean shifts were 0.32 V off, where 0.25 was allowed and predicting no change gives 0.44. That supports a large change's direction, and not its size. The other quantities are unchecked. No measured shift was compared for Li. Measured with Sr alone, in other stacks: the most negative of five caps of unknown dose (Kirsch et al., Applied Physics Letters, 2008), whose shifts were 0.25 to 0.6 V in size (Sivasubramani et al., VLSI Symposium 2007).", "limits": "There is no silicon channel, gate metal or fixed charge, and the layer was put at the interface by hand. The potentials have no explicit long-range electrostatics. PET-MAD's energies favour large dipoles more than r²SCAN's do, so it probably exaggerates differences between layers. The slab's free faces can set its gap. The melt's height is fixed by an assumed volume for each oxide, which the added thickness mostly repeats.", "note": "This is one small glass. Its step scatters from glass to glass by 0.6 to 1.2 V, depending on the layer, so only the mean of many is a prediction. A state's shares are as the DFT code divides it among the atoms, and another division would give other shares.", "zero_of_the_shifts": "The blank only adds HfO₂ to HfO₂, which should shift nothing, yet its vacuum step lies 0.26 ± 0.05 V from that of the stack with no layer, for an unknown cause. So the zero of these shifts is unsure by about that much, and those from the blank were mostly more negative than the measured ones.", "threshold_shift_of_all_cells_V": {"mean": -0.884, "standard_error": 0.082, "cells": 128, "mean_from_the_stack_with_no_layer": -0.619}, "r2SCAN": {"vacuum_step_hafnia_less_silica_eV": 0.005, "slab_gap_eV": 3.838, "highest_filled_state_shares": {"O": 0.95, "Si": 0.0, "Hf": 0.04, "Li": 0.01, "Sr": 0.0}, "lowest_empty_state_shares": {"O": 0.69, "Si": 0.27, "Hf": 0.0, "Li": 0.03, "Sr": 0.01}, "threshold_shift_V": -0.552, "largest_force_left_eV_per_angstrom": 0.194, "dopants": {"Li": {"effective_coordination_number": 3.19, "oxygen_bond_angstrom": 1.91, "share_of_its_oxygens_on_Si": 0.6, "share_of_its_oxygens_on_Hf": 0.47}, "Sr": {"effective_coordination_number": 5.56, "oxygen_bond_angstrom": 2.572, "share_of_its_oxygens_on_Si": 0.67, "share_of_its_oxygens_on_Hf": 0.52}}, "Si_O_Si_bridges": 42, "oxygens_on_one_Si": 12, "O_O_bonds": 0}, "structure_from_the_learned_potentials": {"cell_angstrom": [10.5, 10.5, 28.0], "elements": "O O Si Si O O O O O Si O O O Si Si Si O O Si O Si O O Si O Si O Si O O O O O O O Si Si O Si O Si Si Si O O O Si Si O Si O O O O Si O O Si O O O O O O Si O O O O O Si O Hf O O O O Hf Hf Hf O O O O O Hf O Hf O Hf O O O O Hf Hf O O Hf O O O Hf Hf Hf O O O O Hf O O Hf O O Hf Hf O O O O O O O O Hf O Hf O O O O Hf O O O Hf Hf O Hf O O Hf O O Li O Sr O O Li Sr Li Sr O O Sr Li", "tags": "01011100010100111110101100111011011000000010000101000001101110110101001122121222111121212111222212121112122211222112112212211112111212212221121211111111111111", "positions_angstrom": [[4.548, 9.423, 6.241], [9.861, 3.483, 9.28], [1.286, 8.733, 8.85], [0.734, 2.712, 9.614], [4.413, 3.318, 10.455], [3.422, 0.782, 10.437], [8.358, 1.677, 8.411], [8.595, 7.397, 7.705], [8.01, 4.345, 7.516], [4.388, 6.572, 10.252], [7.079, 8.586, 5.751], [0.798, 1.656, 10.868], [4.397, 6.359, 8.628], [4.321, 5.8, 7.131], [5.586, 10.197, 15.276], [0.951, 0.865, 13.889], [9.15, 8.263, 10.56], [7.622, 4.526, 11.817], [9.084, 5.111, 11.417], [0.946, 1.65, 8.393], [9.361, 7.212, 9.24], [2.76, 8.645, 8.163], [5.878, 1.244, 9.638], [6.223, 5.274, 12.159], [8.089, 6.135, 5.525], [7.242, 4.876, 6.172], [5.584, 8.94, 14.138], [4.39, 1.919, 9.704], [6.302, 6.738, 12.951], [6.336, 0.711, 5.269], [7.065, 7.272, 15.326], [5.294, 4.41, 13.103], [6.229, 2.314, 7.309], [8.176, 8.63, 13.19], [3.159, 5.706, 10.903], [0.662, 1.818, 6.782], [0.393, 9.435, 6.175], [3.767, 2.085, 8.243], [6.037, 2.273, 5.711], [2.039, 2.406, 6.207], [8.977, 3.139, 7.98], [6.831, 1.205, 8.309], [1.894, 0.467, 11.005], [0.237, 0.528, 5.876], [6.647, 10.227, 7.688], [4.456, 2.57, 5.57], [3.451, 2.866, 6.826], [9.375, 7.986, 12.204], [1.895, 8.942, 5.734], [3.022, 4.098, 10.956], [9.952, 2.892, 6.697], [6.951, 3.549, 5.2], [3.434, 4.455, 7.108], [9.718, 8.455, 5.582], [8.378, 7.651, 6.117], [5.737, 5.812, 10.702], [1.946, 3.736, 9.755], [3.227, 8.516, 6.589], [2.018, 0.288, 12.61], [10.252, 4.158, 11.857], [9.95, 0.352, 13.676], [3.613, 6.975, 6.261], [2.648, 3.488, 12.337], [4.172, 8.06, 10.783], [6.135, 9.835, 6.191], [8.986, 5.795, 9.899], [0.512, 7.299, 9.027], [9.248, 6.396, 12.439], [0.296, 9.447, 7.788], [5.799, 5.492, 6.565], [6.854, 7.92, 13.88], [1.495, 9.59, 10.222], [1.528, 0.13, 21.271], [5.363, 8.885, 20.792], [0.962, 8.883, 16.896], [0.16, 0.134, 22.744], [8.41, 3.97, 15.292], [9.365, 1.88, 22.371], [1.528, 7.13, 21.27], [9.365, 8.879, 22.374], [1.145, 2.394, 14.163], [3.779, 3.616, 15.802], [4.109, 3.497, 18.678], [6.362, 0.896, 14.598], [5.408, 7.133, 22.75], [8.303, 6.774, 16.842], [8.22, 0.13, 22.799], [5.346, 5.292, 18.667], [2.64, 1.88, 20.987], [2.156, 6.993, 16.99], [6.52, 5.288, 17.045], [9.07, 5.209, 17.798], [0.161, 7.133, 22.744], [8.22, 3.631, 22.798], [4.112, 8.879, 22.375], [6.777, 7.131, 21.276], [9.411, 0.143, 18.914], [0.113, 5.386, 20.787], [2.584, 10.377, 16.973], [7.888, 1.881, 20.988], [4.112, 0.436, 18.309], [8.692, 8.276, 18.054], [7.947, 3.686, 17.084], [1.528, 3.631, 21.27], [5.232, 9.06, 18.548], [8.219, 7.13, 22.801], [5.408, 0.132, 22.748], [7.889, 5.382, 20.987], [8.832, 10.106, 15.901], [5.365, 1.949, 18.716], [7.891, 8.88, 20.988], [5.409, 3.632, 22.75], [4.112, 5.38, 22.376], [1.292, 5.174, 16.71], [3.681, 5.793, 17.644], [4.113, 1.879, 22.377], [7.99, 0.332, 17.525], [6.065, 7.22, 18.991], [0.114, 8.885, 20.787], [5.362, 5.385, 20.793], [3.511, 8.568, 17.663], [0.16, 3.632, 22.742], [2.968, 3.631, 22.798], [6.58, 0.104, 19.158], [1.483, 10.286, 15.026], [0.333, 1.759, 18.658], [6.638, 3.672, 19.175], [6.777, 0.13, 21.276], [6.694, 1.926, 17.217], [9.26, 2.143, 17.481], [2.785, 7.16, 15.143], [2.968, 0.13, 22.799], [10.236, 9.088, 14.979], [0.113, 1.885, 20.785], [2.641, 8.881, 20.984], [1.419, 10.493, 19.044], [9.364, 5.38, 22.372], [6.776, 3.631, 21.276], [5.362, 1.886, 20.792], [2.594, 3.77, 17.299], [1.159, 7.197, 19.019], [2.967, 7.13, 22.797], [10.486, 8.864, 18.731], [2.64, 5.381, 20.986], [0.239, 8.409, 12.977], [0.944, 2.979, 12.393], [4.006, 0.048, 15.502], [10.474, 4.762, 14.48], [6.181, 9.634, 16.758], [1.219, 3.536, 19.107], [8.237, 0.991, 14.343], [4.186, 2.379, 13.87], [4.062, 9.422, 9.652], [2.966, 8.409, 13.122], [9.796, 7.18, 15.572], [1.792, 1.791, 17.174], [4.905, 5.679, 15.167], [0.168, 5.279, 18.849]]}, "structure_after_r2SCAN": {"cell_angstrom": [10.5, 10.5, 28.0], "elements": "O O Si Si O O O O O Si O O O Si Si Si O O Si O Si O O Si O Si O Si O O O O O O O Si Si O Si O Si Si Si O O O Si Si O Si O O O O Si O O Si O O O O O O Si O O O O O Si O Hf O O O O Hf Hf Hf O O O O O Hf O Hf O Hf O O O O Hf Hf O O Hf O O O Hf Hf Hf O O O O Hf O O Hf O O Hf Hf O O O O O O O O Hf O Hf O O O O Hf O O O Hf Hf O Hf O O Hf O O Li O Sr O O Li Sr Li Sr O O Sr Li", "tags": "01011100010100111110101100111011011000000010000101000001101110110101001122121222111121212111222212121112122211222112112212211112111212212221121211111111111111", "positions_angstrom": [[4.548, 9.423, 6.241], [9.873, 3.455, 9.252], [1.286, 8.733, 8.85], [0.73, 2.7, 9.67], [4.34, 3.168, 10.595], [3.453, 0.647, 10.354], [8.358, 1.677, 8.411], [8.595, 7.397, 7.705], [8.01, 4.345, 7.516], [4.482, 6.465, 10.254], [7.079, 8.586, 5.751], [0.858, 1.56, 10.851], [4.397, 6.359, 8.628], [4.321, 5.8, 7.131], [5.652, 9.875, 15.06], [0.988, 0.662, 13.81], [9.126, 8.169, 10.522], [7.762, 4.275, 11.568], [9.203, 4.937, 11.228], [0.946, 1.65, 8.393], [9.372, 7.17, 9.199], [2.76, 8.645, 8.163], [5.886, 1.247, 9.633], [6.372, 4.997, 11.995], [8.089, 6.135, 5.525], [7.242, 4.876, 6.172], [5.674, 8.583, 13.964], [4.374, 1.86, 9.7], [6.527, 6.439, 12.78], [6.336, 0.711, 5.269], [7.178, 6.966, 15.208], [5.492, 4.102, 12.955], [6.229, 2.314, 7.309], [8.297, 8.387, 13.136], [3.225, 5.656, 10.92], [0.662, 1.818, 6.782], [0.393, 9.435, 6.175], [3.767, 2.085, 8.243], [6.037, 2.273, 5.711], [2.039, 2.406, 6.207], [8.977, 3.139, 7.98], [6.831, 1.205, 8.309], [1.946, 0.375, 10.982], [0.237, 0.528, 5.876], [6.647, 10.227, 7.688], [4.456, 2.57, 5.57], [3.451, 2.866, 6.826], [9.478, 7.786, 12.11], [1.895, 8.942, 5.734], [2.993, 4.062, 11.029], [9.952, 2.892, 6.697], [6.951, 3.549, 5.2], [3.434, 4.455, 7.108], [9.718, 8.455, 5.582], [8.378, 7.651, 6.117], [5.786, 5.574, 10.584], [1.986, 3.683, 9.778], [3.227, 8.516, 6.589], [2.164, 0.216, 12.57], [10.412, 3.986, 11.59], [10.062, 0.056, 13.443], [3.613, 6.975, 6.261], [2.574, 3.587, 12.46], [4.356, 7.954, 10.806], [6.135, 9.835, 6.191], [9.043, 5.716, 9.768], [0.512, 7.299, 9.027], [9.366, 6.184, 12.284], [0.296, 9.447, 7.788], [5.799, 5.492, 6.565], [6.98, 7.605, 13.769], [1.488, 9.508, 10.247], [1.651, -0.225, 21.034], [5.486, 8.529, 20.555], [1.086, 8.549, 16.691], [0.282, -0.221, 22.507], [8.761, 4.326, 15.405], [9.488, 1.525, 22.134], [1.65, 6.775, 21.033], [9.488, 8.523, 22.137], [1.078, 2.192, 14.107], [3.798, 3.311, 15.536], [4.24, 3.141, 18.42], [6.398, 0.559, 14.316], [5.531, 6.778, 22.513], [8.564, 6.211, 16.468], [8.343, -0.225, 22.562], [5.462, 4.945, 18.432], [2.763, 1.525, 20.75], [2.269, 6.667, 16.83], [6.574, 4.867, 16.804], [9.045, 4.855, 17.932], [0.283, 6.778, 22.507], [8.342, 3.276, 22.561], [4.235, 8.524, 22.138], [6.899, 6.775, 21.039], [9.525, -0.223, 18.613], [0.235, 5.031, 20.55], [2.69, 10.047, 16.823], [8.011, 1.525, 20.75], [4.242, 0.093, 18.086], [8.906, 7.766, 17.733], [8.108, 3.395, 17.01], [1.65, 3.275, 21.033], [5.373, 8.703, 18.32], [8.342, 6.774, 22.564], [5.531, -0.223, 22.511], [8.012, 5.026, 20.75], [8.895, 9.776, 15.635], [5.494, 1.602, 18.483], [8.013, 8.524, 20.751], [5.531, 3.277, 22.513], [4.235, 5.025, 22.139], [1.359, 4.866, 16.592], [3.797, 5.448, 17.41], [4.236, 1.524, 22.14], [8.09, 0.037, 17.253], [6.15, 6.87, 18.755], [0.236, 8.53, 20.55], [5.485, 5.03, 20.556], [3.653, 8.219, 17.433], [0.282, 3.276, 22.505], [3.09, 3.276, 22.561], [6.722, -0.236, 18.906], [1.538, 10.07, 14.909], [0.452, 1.409, 18.426], [6.775, 3.307, 18.936], [6.9, -0.226, 21.039], [6.805, 1.629, 16.954], [9.387, 1.811, 17.21], [2.802, 6.792, 14.923], [3.091, -0.225, 22.562], [10.371, 8.784, 14.829], [0.235, 1.53, 20.548], [2.764, 8.526, 20.747], [1.542, 10.154, 18.81], [9.487, 5.025, 22.135], [6.899, 3.276, 21.039], [5.484, 1.53, 20.555], [2.692, 3.442, 17.1], [1.307, 6.856, 18.793], [3.09, 6.775, 22.56], [10.558, 8.482, 18.502], [2.763, 5.026, 20.748], [0.382, 8.163, 12.816], [0.95, 2.782, 12.37], [4.065, -0.322, 15.259], [10.923, 4.701, 14.262], [6.28, 9.351, 16.517], [1.336, 3.182, 18.879], [8.252, 0.3, 13.952], [4.297, 2.097, 13.648], [4.176, 9.313, 9.681], [3.113, 8.276, 13.1], [10.046, 6.854, 15.282], [1.923, 1.464, 16.973], [4.966, 5.371, 14.988], [0.287, 4.931, 18.65]]}, "run_times": ["melt and quench of 2 cells with the learned potential PET-MAD, 64 runs (158 atoms): 2,682 to 5,552 s each on 4 vCPUs (AMD EPYC, Intel Xeon).", "r²SCAN relaxation, 128 runs (158 atoms): 75 to 1,528 s each on 16 vCPUs (AMD EPYC, Intel Xeon).", "HSE06 single point, 4 runs (158 atoms): 374 to 922 s each on 16 vCPUs (AMD EPYC, Intel Xeon)."]}